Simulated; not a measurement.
{"formula": "MoS2", "space_group": "R3m", "property": "point defect", "of": {"defect": "Mo on S's site", "site": ["S", "3a", 0, 0, 0.2497]}, "method": {"name": "HSE06 supercell at one k-point, with the atoms relaxed from where r²SCAN+rVV10 left them after a search in PBEsol, and corrected for its size, with r²SCAN+rVV10's changes of energy in a larger supercell of 96 atoms", "program": "VASP 6.6.1, with our DFT code for the band gap and the permittivities, our DFT code for the step to the valence-band top and the gap's change on relaxing, and pydefect 0.10.1 for the correction", "known_error": "This sort of defect wasn't checked systematically, but donors' levels deeper than 0.1 eV were 0.3 eV from measured ones on average, and anion vacancies' 0.5 eV; those tests had no larger supercell and no relaxation in the hybrid. Any check of this hybrid's levels against measurement, here or in the notes, used r²SCAN's step from the supercell's highest filled level to the valence-band top. None was repeated with the hybrid's own step, which is used here. That step is calculated in our DFT code, and is taken to be the same in VASP."}, "notes": ["Where Mo has a partly filled d or f shell, its levels are less sure, since its starting structures and spins are r²SCAN's, and a hybrid too can misplace such a shell."], "caution": "The crystal's structure or ground state is in some doubt; see the notes after the results.", "structure": {"cell": {"a": 3.175, "c": 18.582}, "sites": [["Mo", "3a", 0, 0, 0], ["S", "3a", 0, 0, 0.2497], ["S", "3a", 0, 0, 0.417]], "relaxed_in": "r²SCAN+rVV10", "starting_structure": "a measured one from the Crystallography Open Database"}, "values": {"host_band_gap_eV": 1.28, "stable_charges": [1, 0, -1], "transition_levels": [{"charges": "+1/0", "above_valence_band_eV": 0.34, "below_conduction_band_eV": 0.94}, {"charges": "0/-1", "above_valence_band_eV": 0.7, "below_conduction_band_eV": 0.59}]}, "ground_state": {"method": "r²SCAN+rVV10", "program": "our DFT code", "energy_above_hull_meV_per_atom": 0, "magnetic_order": "none"}, "notes_on_the_results": {"notes": ["Charges from +2 to −4 were calculated, in a supercell of 48 atoms whose images lie 9.6 Å apart. There, at one mean-value k-point, away from Γ, VASP relaxed 51 defect structures with PBEsol, and then, with r²SCAN+rVV10, the best at each charge that the defect held. A relaxation stops, often at its first step in the second functional, once it is predicted to gain under 4 meV more in the first or 8 meV in the second, and that gain is counted. One that runs out of steps may have up to 50 meV left. The size correction (after Kumagai and Oba) uses a static permittivity of 5.9 to 15.0 by axis. Each of two sites of S had its own search through the charges. The numbers here are for the site S1, on which the defect costs least in r²SCAN+rVV10, to within 0.1 eV, in mid-gap.", "VASP then relaxed the perfect cell and six of the defect's structures in HSE06, on the same lattice but without dispersion forces. The perfect cell's atoms moved by up to 0.02 Å, which gained 0.16 eV, and the defect's structures were given the same moves beforehand. The valence-band top is the perfect cell's highest level, moved by HSE06's own step from its k-point to the true top. The gap of 1.28 eV is HSE06's by our DFT code on r²SCAN's structure, less the 0.14 eV by which relaxing narrowed it in the crystal's own cell. The step from the perfect cell's highest filled level to the valence-band top is 0.59 eV, by two HSE06 runs in our DFT code: the relaxed perfect supercell at its one k-point, and the crystal's own cell on a k-mesh, with its atoms given that part of the supercell's moves which keeps the crystal's symmetry. Having only one k-point shifts that level, usually downwards through the exact exchange, and counting the step from it cancels that error.", "With r²SCAN+rVV10, VASP also relaxed the states that are stable or nearly so in a larger supercell, of 96 atoms whose images lie 12.7 Å apart, and corrected them likewise. That changed their energies by −0.04 eV at +1, +0.10 eV at 0 and +0.32 eV at −1. HSE06 wasn't run in that cell, and its energies at those charges are given the same changes. A still larger cell might move a level by up to as much again, either way.", "As the Fermi level rises through the gap, the defect's charge goes from +1 to 0, then −1. (+1/0) lies 0.34 eV above the valence-band top and 0.94 eV below the conduction-band bottom. (0/−1) lies 0.70 eV above the valence-band top and 0.59 eV below the conduction-band bottom.", "Counting from the valence-band top, the study from r²SCAN+rVV10's energies, in HSE06's gap of 1.42 eV on r²SCAN's structure, has (+1/0) at 0.54 eV; (0/−1) at 0.85 eV.", "At a charge of 0, with two unpaired electrons and 60% of the atoms' spin on one Mo, it has 3 S at 2.66 to 2.74 Å and 3 Mo at 2.73 to 3.20 Å, where S had 3 Mo at 2.39 Å, and lies 0.9 Å off the site. At a charge of −1, with three unpaired electrons and 65% of the atoms' spin on one Mo, it has 3 Mo at 2.84 Å and 9 S at 3.11 to 3.21 Å, where S had 3 Mo at 2.39 Å and 6 S at 3.18 Å, and lies 0.6 Å off the site. At a charge of +1, with one unpaired electron and 69% of the atoms' spin on one Mo, it has 3 S at 2.47 to 2.74 Å and 2 Mo at 2.69 Å, where S had 3 Mo at 2.39 Å, and lies 1.0 Å off the site.", "At a charge of +2 it can rearrange, but the best such structure that was found misses being stable by 0.71 eV where it comes nearest: it has 3 S at 2.41 to 2.82 Å and 2 Mo at 2.58 Å, where S had 3 Mo at 2.39 Å, and lies 1.0 Å off the site.", "The defect's own relaxation in HSE06 gained 0.00 eV at +2, 0.00 eV at +1, 0.05 eV at 0, 0.02 eV at −1, 0.02 eV at −2 and 0.18 eV at −4.", "No figures are given for its capture of a hole at a charge of −1, since the larger supercell changed the energies of the two charges very unequally, but the atoms' relaxation between them was calculated only in the smaller one.", "The levels on the other site are only for information, and are from r²SCAN+rVV10's energies in the first supercell, counted from HSE06's valence-band top. On S2 it costs 0.04 eV more in mid-gap, and has (+1/0) at 0.37 eV; (0/−1) at 0.60 eV.", "Each charge's spin was chosen in PBEsol, at a k-point that splits degenerate levels, so a higher one may be the true one. An electron that might trap itself beside it wasn't sought. Only the nearest neighbours are listed, so longer bonds may be left out. An element's sites are numbered in the order in which the structure lists them.", "The remaining notes are on the crystal's structure and ground state.", "At its size, the gap in r²SCAN+rVV10 is typically 20 to 40% too narrow, by our tests, and can be under half the real one."]}, "run_times": {"this_property": ["Our DFT code, r²SCAN single point, 2 runs (3 atoms): 2 s (196 k-points) and 3 s (722 k-points) on 4 vCPUs (AMD EPYC).", "Our DFT code, r²SCAN single point with band energies, 3 runs (3 atoms): from 6 s (196 k-points, bands at 38 k-points) to 9 s (196 k-points, bands at 151 k-points) on 4 vCPUs (AMD EPYC), summing to 23 s.", "Our DFT code, HSE06 single point with band energies (3 atoms, 432 k-points, bands at 2 k-points): 18 s on 16 vCPUs (AMD EPYC).", "Our DFT code, r²SCAN DFPT Γ-point phonons, permittivity and Born charges with their ground state (3 atoms, 338 k-points, further k-points of its own for the field's response): 28 s on 4 vCPUs (AMD EPYC).", "pydefect, finite-size charge corrections, 63 runs: 2 to 5 s each on 4 vCPUs, summing to 2.4 min.", "Our DFT code, HSE06 single point of the perfect supercell for the step to the valence-band top (48 atoms, 1 k-point): 14 s on 16 vCPUs (Intel Xeon).", "Our DFT code, HSE06 single point with band edges, on the relaxed atoms, for the step to the valence-band top (3 atoms, 324 k-points): 12 s on 16 vCPUs (Intel Xeon).", "Our DFT code, HSE06 single point with band edges for the step to the valence-band top (3 atoms, 324 k-points): 8 s on 16 vCPUs (Intel Xeon).", "Its runs, timed or not, include those on the perfect crystal, and the semilocal search for the defect's structures."]}}